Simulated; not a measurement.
{"material": "Fd-3m LuRh₂(111) on Pm-3m CoAl(111)", "family": "joints between two conductors", "design": {"substrate": "CoAl", "film": "LuRh2", "fit": 1}, "method": "One abrupt interface between two stoichiometric slabs in vacuum, at 0 K, with the film strained to the substrate. Indices are on the axes of each space group's standard setting. Each crystal was relaxed beforehand in r²SCAN+rVV10 in VASP. The learned potential PET-MAD ranked its faces and endings, and with D3 chose the arrangement, and but for magnetic metals and some other magnets set the film's thinning and inner displacements and each slab's far face, which DFT holds as they are. r²SCAN+rVV10 in our DFT code (PAW, 480 eV, dipole correction) relaxed up to 6 Å on each side of the interface, and the same atoms of each slab alone, for up to three pairs of endings. The values are those of the pair with the highest work of separation less the cost of its two cuts, which is the potential's less what the bare slabs gain in DFT.", "check_against_measurements": {"summary": "The works were compared with published values for 30 pairs. The 6 pairs of solid elements, whose values rest on estimated surface energies, were 0.27 J/m² off (root mean square), but the 24 of a metal on a carbide, nitride or boride, mostly measured as liquid drops and then raised by 28% (the median by which the solid metals' calculated surface energies exceed their liquids' measured surface tensions), were 1.3 J/m² too high on average, and their differences hardly beat predicting none (1.15 against 1.26 J/m²). The work functions of 41 faces, nearly all of elements, were 0.31 eV off, and 0.11 eV too low on average. Works between other compounds, and the distance, are unchecked. About a fifth of the library was added after this comparison: most of its magnets, ordered alloys and semimetals, every crystal of over 24 atoms, and those with Pr, Nd or a noble gas.", "properties": {"work of separation": {"bar": "missed, with an error in a change of 1.18 J/m², against a bar of 0.45 and 1.44 for predicting no change", "least_change_taken_as_resolved": "1.45 J/m²"}, "contact potential": {"bar": "missed, with an error in a change of 0.41 eV, against a bar of 0.30 and 0.82 for predicting no change", "least_change_taken_as_resolved": "0.45 eV"}}}, "known_limit": "Where our DFT code holds a lanthanide's 4f shell in the core, it uses pslibrary's PAW files with an added f projector. That projector was set by agreement with VASP, so a repeat in VASP isn't wholly independent.", "warnings": ["The 4f electrons of Lu are held in the core, as for a trivalent atom, by pslibrary's PAW files with an added f projector that was set by agreement with VASP.", "Nothing tests how far the two crystals would react in time, or whether this interface could be grown. Other faces, endings or oxygen contents can give very different values."], "substrate": {"formula": "CoAl", "space_group": "Pm-3m", "lattice_lengths_A": [2.817, 2.817, 2.817], "face": "(111)", "cells_in_the_ending": 1, "outer_planes_before_relaxing": "Al, Co at 0.8 Å, Al at 1.6 Å, Co at 2.4 Å", "on_the_relaxed_bare_face": "each element's outermost atom lies at a depth of 0.0 Å for Al and 0.9 Å for Co", "bare_work_function_eV": 4.76}, "film": {"formula": "LuRh2", "space_group": "Fd-3m", "lattice_lengths_A": [7.389, 7.389, 7.389], "face": "(111)", "cells_in_the_ending": 1, "outer_planes_before_relaxing": "Rh₃, Lu at 1.6 Å, Rh at 2.1 Å, Lu at 2.7 Å", "on_the_relaxed_bare_face": "each element's outermost atom lies at a depth of 0.0 Å for Rh and 1.1 Å for Lu", "note": "The lattice lengths are the unstrained crystal's, and the bare levels the strained film's.", "bare_work_function_eV": 5.23}, "fit": "4 cells of LuRh₂(111) on 7 of CoAl(111), with [1-10] along [2-31], in 96.2 Å² and 184 atoms; the film is strained by +0.8% and +0.8% in the plane and −0.5% along its normal", "values": {"work_of_separation_J_per_m2": 4.07, "shortest_distance_across_A": 2.31, "contact_potential_eV": 0.47}, "standard_errors": {"work_of_separation_J_per_m2": 0.01, "contact_potential_eV": 0.56, "shortest_distance_across_A": 0.05}, "definitions": {"work_of_separation_J_per_m2": "The energy to part the interface into two relaxed slabs, with the film still strained.", "shortest_distance_across_A": "The shortest distance between an atom of the substrate and one of the film.", "contact_potential_eV": "The film's work function less the substrate's, on the bare faces that join.", "standard_errors": "Rough allowances for tied endings, a field in a slab, charge in r²SCAN's bands or a semimetal's gap on the k-mesh. They aren't statistical, and leave out the method's own error."}, "search": ["the learned potential PET-MAD, with D3's dispersion, relaxed 96 placings of 6 pairs of endings, and has a work of separation of 4.38 J/m² for this one", "CoAl ends, before relaxing and in one cell of its face, in Al, Co at 0.8 Å, Al at 1.6 Å, Co at 2.4 Å", "LuRh₂ ends, before relaxing and in one cell of its face, in Rh₃, Lu at 1.6 Å, Rh at 2.1 Å, Lu at 2.7 Å"], "other_endings": ["in the same DFT with CoAl ending in Co, Al at 0.8 Å, Co at 1.6 Å, Al at 2.4 Å, which ranks 0.01 J/m² behind: contact potential +0.73 eV and work of separation 4.08 J/m², with a bare work function of 4.50 eV for CoAl and Rh–Co nearest across (its joined cell's furthest atom, of Rh, moved 0.55 Å)", "in the same DFT with CoAl ending in Co, Al at 0.8 Å, Co at 1.6 Å, Al at 2.4 Å and LuRh₂ ending in Lu, Rh at 0.5 Å, Lu at 1.1 Å, Rh₃ at 2.7 Å, which ranks 0.01 J/m² behind: contact potential −0.66 eV and work of separation 4.08 J/m², with a bare work function of 4.50 eV for CoAl, a bare work function of 3.85 eV for LuRh₂ and Rh–Co nearest across (its joined cell's furthest atom, of Lu, moved 0.60 Å)", "another pair of endings ties with the first, in this ranking or in the potential's alone, so its values could have come first"], "bonding": "shortest distance across 2.31 Å (Rh–Al, the film's atom first); contacts within 1.17 times their covalent radii and 0.7 Å of both atoms' shortest: Rh–Al 27.0 per nm² at 2.31–3.08 Å, Rh–Co 15.6 per nm² at 2.53–3.03 Å, Lu–Al 3.1 per nm² at 3.15–3.16 Å, Lu–Co 1.0 per nm² at 3.52 Å", "structure": {"cell_A": [[-1.992, 10.349, 0.0], [-7.966, -6.899, 0.0], [0.0, 0.0, 38.4]], "symbols": "Co Al Co Al Co Al Co Al Co Al Co Al Co Al Co Al Co Al Co Al Co Al Co Al Co Al Co Al Co Al Co Al Co Al Co Al Co Al Co Al Co Al Co Al Co Al Co Al Co Al Co Al Co Al Co Al Co Al Co Al Co Al Co Al Co Al Co Al Co Al Co Al Co Al Co Al Co Al Co Al Co Al Co Al Co Al Co Al Co Al Co Al Co Al Co Al Co Al Co Al Co Al Co Al Co Al Co Al Co Al Co Al Lu Rh Lu Rh Rh Rh Lu Rh Lu Rh Rh Rh Lu Rh Lu Rh Rh Rh Lu Rh Lu Rh Rh Rh Lu Rh Lu Rh Rh Rh Lu Rh Lu Rh Rh Rh Lu Rh Lu Rh Rh Rh Lu Rh Lu Rh Rh Rh Lu Rh Lu Rh Rh Rh Lu Rh Lu Rh Rh Rh Lu Rh Lu Rh Rh Rh Lu Rh Lu Rh Rh Rh", "substrate_atoms": 112, "positions_from_the_learned_potential_A": [[-3.98, -2.3, 6.93], [-5.98, -3.45, 7.54], [-5.97, -1.15, 8.38], [-3.98, -2.3, 9.21], [-5.97, -3.45, 10.04], [-5.98, -1.15, 10.8], [-3.98, -2.3, 11.64], [-5.97, -3.45, 12.43], [-5.97, -1.15, 13.25], [-3.99, -2.31, 14.07], [-5.97, -3.45, 14.89], [-5.96, -1.16, 15.69], [-3.98, -2.33, 16.52], [-5.98, -3.45, 17.48], [-5.92, -1.13, 18.1], [-3.8, -2.42, 19.05], [-5.98, 1.15, 6.93], [-7.97, 0.0, 7.54], [-7.97, 2.3, 8.38], [-5.98, 1.15, 9.21], [-7.97, 0.0, 10.04], [-7.97, 2.3, 10.8], [-5.97, 1.15, 11.64], [-7.97, 0.0, 12.43], [-7.97, 2.3, 13.25], [-5.97, 1.15, 14.04], [-7.96, 0.01, 14.85], [-7.97, 2.31, 15.66], [-5.97, 1.15, 16.43], [-7.94, 0.01, 17.32], [-7.97, 2.31, 18.01], [-5.95, 1.17, 18.78], [-1.99, 1.15, 6.93], [-3.98, 0.0, 7.54], [-3.98, 2.3, 8.38], [-1.99, 1.15, 9.21], [-3.98, 0.0, 10.04], [-3.98, 2.3, 10.8], [-1.99, 1.15, 11.64], [-3.98, 0.0, 12.43], [-3.98, 2.3, 13.25], [-1.99, 1.15, 14.04], [-3.98, -0.0, 14.85], [-3.98, 2.3, 15.67], [-1.99, 1.16, 16.44], [-3.97, -0.02, 17.3], [-3.98, 2.3, 18.07], [-2.02, 1.16, 18.79], [-3.98, 4.6, 6.93], [-5.98, 3.45, 7.54], [-5.97, 5.75, 8.38], [-3.98, 4.6, 9.21], [-5.97, 3.45, 10.04], [-5.98, 5.75, 10.8], [-3.98, 4.6, 11.64], [-5.97, 3.45, 12.43], [-5.97, 5.75, 13.25], [-3.99, 4.6, 14.04], [-5.98, 3.45, 14.85], [-5.99, 5.75, 15.69], [-3.99, 4.59, 16.43], [-5.99, 3.45, 17.3], [-5.98, 5.69, 18.1], [-3.98, 4.57, 18.79], [-7.97, 4.6, 6.93], [-0.0, 0.0, 7.54], [-7.97, -4.6, 8.38], [-7.97, 4.6, 9.21], [-7.97, -6.9, 10.04], [-7.97, -4.6, 10.8], [-7.97, 4.6, 11.64], [0.0, 0.0, 12.43], [-7.97, -4.6, 13.25], [-7.97, 4.61, 14.07], [-0.01, 0.01, 14.85], [-7.96, -4.58, 15.69], [-7.99, 4.61, 16.52], [-0.02, 0.01, 17.32], [-8.02, -4.56, 18.1], [-8.18, 4.49, 19.06], [-7.97, -2.3, 6.93], [-1.99, 3.45, 7.54], [-1.99, 5.75, 8.38], [-7.97, -2.3, 9.21], [-1.99, 3.45, 10.04], [-1.99, 5.75, 10.8], [-7.97, -2.3, 11.64], [-1.99, 3.45, 12.43], [-1.99, 5.75, 13.25], [-7.96, -2.3, 14.07], [-1.99, 3.45, 14.85], [-1.98, 5.75, 15.66], [-7.94, -2.28, 16.52], [-1.98, 3.47, 17.3], [-1.97, 5.74, 18.02], [-7.95, -2.06, 19.06], [-1.99, 8.05, 6.93], [-3.98, 6.9, 7.54], [-1.99, -1.15, 8.38], [-1.99, 8.05, 9.21], [-3.98, 6.9, 10.04], [-1.99, -1.15, 10.8], [-1.99, 8.05, 11.64], [-3.98, 6.9, 12.43], [-1.99, -1.15, 13.25], [-1.99, 8.05, 14.05], [-3.98, 6.89, 14.85], [-2.0, -1.16, 15.66], [-1.99, 8.05, 16.45], [-3.99, 6.88, 17.32], [-2.0, -1.16, 18.02], [-1.99, 8.05, 18.78], [-4.99, 7.48, 31.47], [-5.99, -3.44, 31.2], [-4.98, -0.57, 30.39], [-3.98, 6.32, 29.02], [-4.5, -3.15, 29.02], [-2.48, -1.42, 29.02], [-4.98, -0.56, 27.3], [-4.98, 7.49, 26.91], [-5.98, -3.44, 26.36], [-3.99, -1.75, 24.8], [-6.45, -0.85, 24.72], [-5.49, 6.02, 24.72], [-5.98, -3.44, 23.13], [-4.81, -0.69, 22.58], [-4.94, 7.54, 22.06], [-6.23, 0.69, 21.01], [-3.86, -0.1, 19.88], [-5.81, -1.95, 20.5], [-3.99, 2.31, 31.47], [-6.98, 1.73, 31.2], [-5.98, 4.6, 30.39], [-2.99, 1.14, 29.02], [-5.5, 2.02, 29.02], [-3.48, 3.76, 29.02], [-5.98, 4.61, 27.3], [-3.99, 2.31, 26.91], [-6.97, 1.74, 26.36], [-5.0, 3.44, 24.72], [-7.5, 4.34, 24.8], [-4.46, 0.87, 24.73], [-6.96, 1.77, 23.29], [-6.18, 4.52, 22.57], [-3.99, 2.3, 21.65], [-6.75, 6.0, 20.5], [-4.26, 5.04, 21.01], [-6.12, 3.39, 19.87], [-8.97, 4.03, 31.47], [-2.0, 0.01, 31.2], [-1.0, 2.88, 30.39], [-7.97, 2.87, 29.02], [-0.52, 0.3, 29.02], [-6.47, -4.87, 29.02], [-1.0, 2.89, 27.3], [-8.97, 4.04, 26.91], [-2.0, 0.01, 26.36], [-7.99, -5.14, 24.71], [-2.51, 2.62, 24.73], [-9.5, 2.61, 24.75], [-2.05, 0.01, 23.29], [-0.98, 3.1, 22.57], [-8.94, 3.98, 22.07], [-1.97, 3.61, 19.88], [-7.37, -4.05, 20.5], [-1.48, 1.17, 21.02], [-7.98, -1.14, 31.47], [-3.0, 5.18, 31.2], [-2.0, 8.05, 30.39], [-6.97, -2.31, 29.02], [-1.52, 5.47, 29.02], [-7.46, 0.31, 29.02], [-2.0, 8.06, 27.3], [-7.97, -1.13, 26.91], [-2.99, 5.19, 26.36], [-8.95, 0.03, 24.75], [-3.48, 7.74, 24.75], [-8.44, -2.56, 24.8], [-2.97, 5.15, 23.29], [-1.99, 8.06, 22.57], [-8.04, -1.15, 22.07], [-3.34, 9.07, 20.51], [-8.41, 1.85, 20.5], [-2.19, 6.37, 20.51]], "relaxed_positions_A": [[-3.98, -2.3, 6.93], [-5.98, -3.45, 7.54], [-5.97, -1.15, 8.38], [-3.98, -2.3, 9.21], [-5.97, -3.45, 10.04], [-5.98, -1.15, 10.8], [-3.98, -2.3, 11.64], [-5.97, -3.45, 12.43], [-5.97, -1.15, 13.25], [-3.99, -2.31, 14.08], [-5.97, -3.45, 14.9], [-5.96, -1.16, 15.71], [-3.99, -2.34, 16.53], [-5.98, -3.45, 17.48], [-5.91, -1.13, 18.14], [-3.79, -2.41, 19.06], [-5.98, 1.15, 6.93], [-7.97, 0.0, 7.54], [-7.97, 2.3, 8.38], [-5.98, 1.15, 9.21], [-7.97, 0.0, 10.04], [-7.97, 2.3, 10.8], [-5.97, 1.15, 11.64], [-7.97, 0.0, 12.43], [-7.97, 2.3, 13.25], [-5.97, 1.15, 14.05], [-7.96, 0.0, 14.86], [-7.97, 2.31, 15.68], [-5.97, 1.15, 16.45], [-7.94, 0.01, 17.33], [-7.98, 2.32, 18.04], [-5.97, 1.17, 18.81], [-1.99, 1.15, 6.93], [-3.98, 0.0, 7.54], [-3.98, 2.3, 8.38], [-1.99, 1.15, 9.21], [-3.98, 0.0, 10.04], [-3.98, 2.3, 10.8], [-1.99, 1.15, 11.64], [-3.98, 0.0, 12.43], [-3.98, 2.3, 13.25], [-1.99, 1.15, 14.05], [-3.98, -0.0, 14.87], [-3.98, 2.3, 15.7], [-2.0, 1.16, 16.45], [-3.97, -0.01, 17.33], [-3.98, 2.3, 18.12], [-2.01, 1.14, 18.82], [-3.98, 4.6, 6.93], [-5.98, 3.45, 7.54], [-5.97, 5.75, 8.38], [-3.98, 4.6, 9.21], [-5.97, 3.45, 10.04], [-5.98, 5.75, 10.8], [-3.98, 4.6, 11.64], [-5.97, 3.45, 12.43], [-5.97, 5.75, 13.25], [-3.99, 4.6, 14.05], [-5.98, 3.45, 14.87], [-5.99, 5.74, 15.71], [-3.99, 4.59, 16.45], [-6.0, 3.45, 17.34], [-5.99, 5.69, 18.14], [-3.97, 4.58, 18.81], [-7.97, 4.6, 6.93], [-0.0, 0.0, 7.54], [-7.97, -4.6, 8.38], [-7.97, 4.6, 9.21], [-7.97, -6.9, 10.04], [-7.97, -4.6, 10.8], [-7.97, 4.6, 11.64], [0.0, 0.0, 12.43], [-7.97, -4.6, 13.25], [-7.97, 4.61, 14.08], [-0.01, 0.01, 14.86], [-7.96, -4.58, 15.71], [-8.0, 4.62, 16.53], [-0.02, 0.02, 17.33], [-8.02, -4.55, 18.13], [-8.16, 4.49, 19.06], [-7.97, -2.3, 6.93], [-1.99, 3.45, 7.54], [-1.99, 5.75, 8.38], [-7.97, -2.3, 9.21], [-1.99, 3.45, 10.04], [-1.99, 5.75, 10.8], [-7.97, -2.3, 11.64], [-1.99, 3.45, 12.43], [-1.99, 5.75, 13.25], [-7.96, -2.3, 14.08], [-1.99, 3.45, 14.87], [-1.98, 5.75, 15.68], [-7.93, -2.29, 16.53], [-1.99, 3.47, 17.33], [-1.98, 5.75, 18.04], [-7.97, -2.09, 19.06], [-1.99, 8.05, 6.93], [-3.98, 6.9, 7.54], [-1.99, -1.15, 8.38], [-1.99, 8.05, 9.21], [-3.98, 6.9, 10.04], [-1.99, -1.15, 10.8], [-1.99, 8.05, 11.64], [-3.98, 6.9, 12.43], [-1.99, -1.15, 13.25], [-1.99, 8.05, 14.06], [-3.99, 6.89, 14.86], [-2.0, -1.16, 15.68], [-1.99, 8.05, 16.46], [-3.99, 6.87, 17.33], [-2.01, -1.16, 18.04], [-2.0, 8.05, 18.8], [-4.98, 7.49, 31.49], [-5.98, -3.44, 31.22], [-4.98, -0.56, 30.41], [-3.98, 6.32, 29.03], [-4.5, -3.15, 29.04], [-2.48, -1.41, 29.04], [-4.98, -0.56, 27.32], [-4.98, 7.5, 26.92], [-5.97, -3.43, 26.37], [-3.99, -1.76, 24.83], [-6.45, -0.86, 24.75], [-5.5, 6.01, 24.77], [-5.99, -3.45, 23.17], [-4.8, -0.71, 22.63], [-4.94, 7.52, 22.08], [-6.22, 0.71, 21.06], [-3.87, -0.1, 19.93], [-5.82, -1.95, 20.54], [-3.99, 2.31, 31.49], [-6.98, 1.74, 31.22], [-5.98, 4.61, 30.41], [-2.98, 1.15, 29.03], [-5.49, 2.03, 29.04], [-3.47, 3.77, 29.04], [-5.98, 4.62, 27.32], [-3.98, 2.32, 26.92], [-6.97, 1.75, 26.37], [-5.01, 3.43, 24.75], [-7.5, 4.32, 24.83], [-4.45, 0.86, 24.77], [-6.93, 1.76, 23.3], [-6.19, 4.54, 22.63], [-3.99, 2.3, 21.63], [-6.75, 6.02, 20.53], [-4.24, 5.02, 21.06], [-6.13, 3.4, 19.94], [-8.97, 4.04, 31.49], [-2.0, 0.01, 31.22], [-1.0, 2.88, 30.41], [-7.96, 2.88, 29.03], [-0.52, 0.3, 29.04], [-6.46, -4.86, 29.04], [-1.0, 2.89, 27.32], [-8.96, 4.05, 26.92], [-1.99, 0.02, 26.37], [-7.98, -5.14, 24.76], [-2.5, 2.62, 24.77], [-9.5, 2.61, 24.8], [-2.05, 0.01, 23.31], [-0.96, 3.1, 22.63], [-8.95, 3.96, 22.06], [-1.96, 3.6, 19.93], [-7.36, -4.07, 20.53], [-1.5, 1.16, 21.07], [-7.97, -1.14, 31.49], [-2.99, 5.19, 31.22], [-1.99, 8.06, 30.41], [-6.96, -2.3, 29.03], [-1.51, 5.48, 29.04], [-7.46, 0.32, 29.04], [-1.99, 8.07, 27.32], [-7.97, -1.13, 26.92], [-2.99, 5.19, 26.37], [-8.94, 0.03, 24.8], [-3.49, 7.72, 24.79], [-8.44, -2.56, 24.84], [-2.98, 5.11, 23.3], [-2.0, 8.05, 22.68], [-8.04, -1.13, 22.06], [-3.35, 9.03, 20.55], [-8.44, 1.82, 20.55], [-2.18, 6.4, 20.55]], "largest_force_eV_per_A": 0.019}, "run_times": ["structure search with the learned potential PET-MAD and D3 (184 atoms): 438 s on 16 vCPUs (Intel Xeon).", "r²SCAN+rVV10 relaxation of a slab in our DFT code, 5 runs (72 to 184 atoms): 288 to 5,911 s each on 16 vCPUs (Intel Xeon).", "r²SCAN+rVV10 single point of a slab in our DFT code, 3 runs (184 atoms): 908 to 1,636 s each on 60 vCPUs (AMD EPYC, Intel Xeon).", "r²SCAN+rVV10 relaxation of a slab in our DFT code, 2 runs (112 atoms): 43 to 202 s each on 16 vCPUs (AMD EPYC, Intel Xeon).", "r²SCAN+rVV10 single point of a slab in our DFT code, 2 runs (112 atoms): 187 to 247 s each on 16 vCPUs (AMD EPYC, Intel Xeon).", "r²SCAN+rVV10 single point of a slab in our DFT code, 2 runs (72 atoms): 493 to 518 s each on 16 vCPUs (Intel Xeon)."]}